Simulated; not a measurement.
{"series": "Crystals of Ti with 2 ligands bound by 5 C", "what_changes": "the ligands, or the crystal's form", "about": "These values are gathered from the members' own records, and the series may have further members that aren't given here. A pair of members is compared in the methods that have both. The methods disagree on it if two put it in opposite orders, each by more than any stated margin, and it's otherwise too close to tell if one is within that margin. Signs are counted likewise. A percentage is null where the mean size is within the margin. Agreement between methods doesn't show that they're right.", "quantities": [{"quantity": "the static energy of sublimation, in kJ/mol", "methods_and_checks": ["Plane-wave PAW DFT in VASP 6.6.1, at 520 eV, without spin–orbit coupling. rev-vdW-DF2 relaxed the crystal, with its cell and in its starting symmetry unless a mode at Γ proved clearly unstable, and the free molecule. r²SCAN-D4, r²SCAN+rVV10 and, in all but the dearest crystals, PBE0-D4 are single points on those structures. The compound is taken to stay this crystal and to evaporate whole: melting, other crystal forms, the loss of a ligand and decomposition weren't calculated, so a value doesn't show that it can be sublimed. In a check against measurements, rev-vdW-DF2 met our marks for enthalpies and temperatures, but missed our mark for changes between like compounds. They're mostly halides, carbonyls, cyclopentadienyls and β-diketonates, with no amide or alkoxide. Some vibrations, single points and gases' shapes were redone after its first scores. On 69 measured crystals the enthalpy's mean error was 13% in rev-vdW-DF2, 13% in r²SCAN-D4, 19% in r²SCAN+rVV10 and 11% in PBE0-D4, with biases of +8%, +3%, +17% and +3%. Part of that is the measurements', as two of one compound differ by 13% on average, in the 39 that have several. In rev-vdW-DF2 the change between 92 like pairs was off by 14 kJ/mol (81% of its mean size), with the right sign in 40 of the 53 changes of 10 kJ/mol or more. On 29, the kelvins at which a measured pressure is reached were off by 8%, 12%, 8% and 12%, in that order of methods, and the pressures by a mean 1.0, 1.6, 1.0 and 1.7 powers of ten. For the 16 metal-organics, hypothetical packings included, log10 of the calculated pressure over the measured one averaged +1.2, +1.9, +0.1 and +2.4, and 9 M(acac)3's entropies of sublimation were 12 to 20% too high, which r²SCAN+rVV10's high enthalpies offset. Hypothetical packings were off by 24% in 25 enthalpies and 15% in 6 temperatures, in rev-vdW-DF2. The worst temperature, ZrBr4's, was off by -44%."], "members": [{"member": "Ti(C13H19)2 (C13H19 is C=C(C)[CH-]C1=CCC2CC1C2(C)C) in P2_12_12_1, COD 4080015", "rev-vdW-DF2": 138.1, "r²SCAN-D4": 116.8, "r²SCAN+rVV10": 140.8, "PBE0-D4": 110.2}, {"member": "Ti(C12H21Si)2 (C12H21Si is Cc1c(C)c([Si](C)(C)C)[c-](C)c1C) in Cmce, COD 4077799", "rev-vdW-DF2": 130.4, "r²SCAN-D4": 104.6, "r²SCAN+rVV10": 125.4, "PBE0-D4": 105.6}, {"member": "Ti(C15H27Si)2 (C15H27Si is Cc1c(C)c([Si](C)(C)C(C)(C)C)[c-](C)c1C) in P2_1/c, COD 4116844", "rev-vdW-DF2": 156.8, "r²SCAN-D4": 139.7, "r²SCAN+rVV10": 166.7, "PBE0-D4": 133.1}], "agreement": {"margin": 2.0, "all methods": {"on_each_member's_sign": {"agree": 3, "disagree": 0}, "on_each_pair's_order": {"agree": 3, "disagree": 0}}, "r²SCAN-D4 against rev-vdW-DF2": {"on_each_member's_sign": {"agree": 3, "disagree": 0}, "on_each_pair's_order": {"agree": 3, "disagree": 0}, "mean_difference": -21.4, "mean_absolute_difference_as_percent_of_the_mean_size": 15.1, "mean_absolute_difference_in_changes_between_members_as_percent_of_their_mean_size": 33.0}, "r²SCAN+rVV10 against rev-vdW-DF2": {"on_each_member's_sign": {"agree": 3, "disagree": 0}, "on_each_pair's_order": {"agree": 3, "disagree": 0}, "mean_difference": 2.53, "mean_absolute_difference_as_percent_of_the_mean_size": 4.1, "mean_absolute_difference_in_changes_between_members_as_percent_of_their_mean_size": 56.4}, "PBE0-D4 against rev-vdW-DF2": {"on_each_member's_sign": {"agree": 3, "disagree": 0}, "on_each_pair's_order": {"agree": 3, "disagree": 0}, "mean_difference": -25.5, "mean_absolute_difference_as_percent_of_the_mean_size": 18.0, "mean_absolute_difference_in_changes_between_members_as_percent_of_their_mean_size": 15.9}}}]}